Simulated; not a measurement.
{"formula": "La2YInO6", "space_group": "P2_1/c", "property": "orbital make-up of the electronic states", "method": {"name": "r²SCAN, with Löwdin's projections of the states", "program": "our DFT code", "known_error": "In our tests on 61 crystals, our DFT code and VASP agreed within 0.05 eV on a centre and 1 point on a share nine times in ten, but another choice of orbitals often changes a share by 10 to 60% of itself, and typically moves a centre by 0.1 eV, or by 0.3 for an early metal's d and 0.7 for a metal's p."}, "notes": ["Our DFT code projects the states on free atoms' orbitals, made orthogonal by Löwdin's method, and our own script averages over energy, so counts and shares are approximate.", "A shell's centre is the mean energy of the middle 80% of its filled states, over all its element's atoms, and its marks are the means around their 10% and 90% points. Its count includes its share of the bonds, so a formally empty shell has one too.", "What a shell has below the lowest energy that is counted, as in the 2s bands of N, O and F, is left out, so its count can be short.", "Energies are from the valence-band top, and states are counted down to −12 eV, or −17 for In 5s. A shell may have gaps between its marks, so its centre is a mean and needn't be a level. Weight in a distant band can pull a mark far out, and the centre too.", "The shares of the highest filled and the lowest empty state are means over any states that are degenerate with them. Those within 0.3 eV can differ, since a flatter band nearby can outweigh that state.", "The rest of the states lies in shells that aren't named, such as most elements' outer s, or in no orbital, as between the atoms. At the lowest empty state it is so large that the named shells are a poor description. Most metals' empty p shells aren't projected on, so their neighbours' counts and shares take in part of that weight.", "The d shells of La and Y are wide enough to take in part of the neighbours' states, so their weight in the filled states can be too high.", "The f shell of La is empty in the free atom, so its count is mixed in from other states, and its weight in the filled states depends much on the projection.", "r²SCAN puts the empty f levels of La too low, so their share of the lowest empty states can be too high.", "These states are calculated without spin–orbit coupling, which would split In 5p.", "The remaining notes are on the crystal's structure and ground state.", "The gap in r²SCAN is typically 20 to 30% too narrow, by our tests."], "structure": {"cell": {"a": 5.806, "b": 6.017, "c": 10.169, "beta": 124.36}, "sites": [["La", "4e", 0.2668, 0.0516, 0.7508], ["Y", "2a", 0, 0, 0], ["In", "2d", 0.5, 0, 0.5], ["O", "4e", 0.1321, 0.0521, 0.254], ["O", "4e", 0.2645, 0.6943, 0.0646], ["O", "4e", 0.3742, 0.1995, 0.0643]], "relaxed_in": "r²SCAN", "starting_structure": "a calculated one from the Alexandria database"}, "values": {"filled_shells": {"La 5d": {"electrons_per_atom": 1.2, "centre_eV": -1.94, "lower_mark_eV": -3.4, "upper_mark_eV": -0.8}, "La 4f": {"electrons_per_atom": 0.2, "centre_eV": -1.16, "lower_mark_eV": -2.7, "upper_mark_eV": -0.4}, "Y 4d": {"electrons_per_atom": 1.2, "centre_eV": -1.96, "lower_mark_eV": -3.3, "upper_mark_eV": -0.9}, "In 5s": {"electrons_per_atom": 0.5, "centre_eV": -4.47, "lower_mark_eV": -7.5, "upper_mark_eV": -3.7}, "In 5p": {"electrons_per_atom": 0.7, "centre_eV": -2.64, "lower_mark_eV": -3.1, "upper_mark_eV": -1.6}, "O 2p": {"electrons_per_atom": 4.9, "centre_eV": -1.4, "lower_mark_eV": -3.1, "upper_mark_eV": -0.4}}, "shares_within_0.3_eV_of_the_valence_band_top_percent": {"O 2p": 92, "La 5d": 2, "La 4f": 1, "the rest": 5}, "shares_within_0.3_eV_of_the_conduction_band_bottom_percent": {"La 4f": 32, "In 5s": 10, "O 2p": 8, "La 5d": 8, "Y 4d": 7, "In 5p": 1, "the rest": 35}, "shares_of_the_highest_filled_state_percent": {"O 2p": 93, "La 5d": 1, "the rest": 6}, "shares_of_the_lowest_empty_state_percent": {"La 4f": 17, "In 5s": 13, "O 2p": 9, "Y 4d": 1, "La 5d": 1, "the rest": 59}}, "ground_state": {"method": "r²SCAN", "program": "our DFT code", "energy_above_hull_meV_per_atom": 13, "magnetic_order": "none"}, "run_times": {"this_property": ["Our DFT code, r²SCAN single point with density of states (20 atoms, 60 k-points, 630-point k-mesh for the density of states): 45 s on 16 vCPUs (AMD EPYC)."]}}